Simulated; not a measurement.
{"formula": "Ca3GeO", "space_group": "Pm-3m", "property": "point defect", "of": {"defect": "O vacancy"}, "method": {"name": "r²SCAN supercell at one k-point, searched from several starting structures in PBEsol, corrected for its size, and set against HSE06's band edges", "program": "VASP 6.6.1, with our DFT code for the band edges and the permittivity, and pydefect 0.10.1 for the correction", "known_error": "Seven anion vacancies' levels were 0.6 eV from measured ones on average; formation energies were 0.5 eV off for Schottky and Frenkel pairs, nearly all in halides, and a like calculation of neutral oxygen vacancies was 0.8 eV off."}, "notes": ["O₂ is taken as no richer than at 1000 K and 1 bar, and all else is at 0 K.", "The remaining notes are on the crystal's structure and ground state.", "A measured crystal that otherwise matches it is reported with a distortion to a lower symmetry, which the calculated one lacks."], "caution": "Some of these results are doubtful; see the notes after them.", "structure": {"cell": {"a": 4.705}, "sites": [["Ca", "3c", 0, 0.5, 0.5], ["Ge", "1a", 0, 0, 0], ["O", "1b", 0.5, 0.5, 0.5]], "relaxed_in": "r²SCAN", "starting_structure": "a calculated one from the Materials Project"}, "values": {"host_band_gap_eV": 0.49, "stable_charges": [0], "further_charges_may_be_stable": true, "transition_levels": [], "formation_energy_with_fermi_level_at_valence_band_top_eV": {"+1": 0.98, "0": 0.89}, "formation_energy_with_fermi_level_in_mid_gap_eV": 0.89, "growth_for_these_energies": {"favours_the_defect": "most", "chemical_potentials_from_elements_at_0_K_eV": {"O": -6.54}, "in_equilibrium_with": ["elemental Ca", "solid Ca₂Ge from the Materials Project"]}, "opposite_growth": {"chemical_potentials_from_elements_at_0_K_eV": {"O": -5.68}, "in_equilibrium_with": ["solid CaO from the Materials Project", "solid CaGe from the Materials Project"], "adds_to_formation_energy_eV": 0.85}}, "ground_state": {"method": "r²SCAN", "program": "our DFT code", "energy_above_hull_meV_per_atom": 0, "magnetic_order": "none"}, "notes_on_the_results": {"notes": ["Charges from +2 to 0 were calculated, in a supercell of 50 atoms whose images lie 10.5 Å apart. There, at one mean-value k-point, away from Γ, VASP relaxed six defect structures with PBEsol, and then, with r²SCAN, the best at each charge that the defect held. A relaxation stops, often at its first step in the second functional, once it is predicted to gain under 4 meV more in the first or 8 meV in the second, and that gain is counted. One that runs out of steps may have up to 50 meV left. The size correction (after Kumagai and Oba) uses a static permittivity of 31, from our DFT code's perturbation theory with r²SCAN. That functional gives this crystal a direct gap of only 0.24 eV, so the permittivity is a rough one, from a coarse k-mesh that avoids the points of high symmetry.", "Aligned by the mean electrostatic potential, HSE06's valence-band top lies 0.14 eV below r²SCAN's, and its conduction-band bottom 0.12 eV above r²SCAN's, whose gap is 0.23 eV with the supercell's settings. Unless it is said below, a deep level stays put while those edges move, so its depth changes by that edge's shift.", "The defect is neutral at every Fermi level, with no level in the gap. No positive state was found to be stable in the gap (though the crossing (+1/0) lies only 0.08 eV inside the valence band).", "At a charge of 0, its 6 nearest Ca (at first 2.35 Å away) move about 0.05 Å outwards.", "No run was made at a negative charge, since the search stops where PBEsol shows no level of the defect's own for more electrons, so such a state isn't ruled out.", "With the Fermi level at the valence-band top, the formation energy is 2.15 eV at a charge of +2. By these runs that charge is never stable, and in a larger cell the defect may not keep it.", "Another form of this crystal is 2 meV per atom lower, so this one may be unstable to a distortion that this supercell can't hold.", "The remaining notes are on the crystal's structure and ground state.", "In r²SCAN, a gap as narrow as this crystal's is often half the real one, or less."]}, "run_times": {"this_property": ["Our DFT code, r²SCAN single point (5 atoms, 5×5×5 k-mesh): 4 s on 4 vCPUs (AMD EPYC).", "Our DFT code, HSE06 single point (5 atoms, 128 k-points): 9 s on 16 vCPUs (AMD EPYC).", "Our DFT code, HSE06 single point with band energies (5 atoms, 128 k-points, bands at 2 k-points): 20 s on 16 vCPUs (AMD EPYC).", "Our DFT code, r²SCAN single point with band energies (5 atoms, 256 k-points, bands at 4 k-points): 6 s on 4 vCPUs (AMD EPYC).", "Our DFT code, r²SCAN DFPT permittivity and Born charges with their ground state (5 atoms, 5×5×5 k-mesh): 36 s on 4 vCPUs (AMD EPYC).", "Our DFT code, r²SCAN DFPT Γ-point phonons with their ground state (5 atoms, 5×5×5 k-mesh): 2.2 min on 4 vCPUs (AMD EPYC).", "pydefect, finite-size charge corrections, 6 runs: 2 s each on 4 vCPUs (AMD EPYC), summing to 12 s.", "Its runs, timed or not, include those on the perfect crystal, and any on an element, but not those behind its hull of competing phases."]}}